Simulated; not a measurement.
{"step": "Rh(acac)(cod)* → Rh(cyclo[CH2CH2CHCHCH2CHCHCH])(acac)* + H*", "covered_by": "CO*, 13 in the cell, or 7.3 a nm²", "abbreviations": {"acac": "acetylacetonate, C5H7O2", "cod": "1,5-cyclooctadiene, C8H12"}, "face": "Rh(211)", "about": "Part of a network of reactions for the thermal atomic layer deposition of Rh on itself. The slab was cut from the crystal at rev-vdW-DF2's lattice (a = 3.811 Å), and is 8.4 Å thick, with its lowest 50% of atoms held. It has (111) terraces three atoms wide, between (100) steps. In rev-vdW-DF2's tests of this slab with Cl, CO and an adatom, a finer k-mesh than the energies' moved an energy of adsorption by up to 0.02 eV (1.3%), a wider cell (where the site was the same) by 0.006 eV (0.4%), and more held layers by 0.03 eV (1.7%), where the percentages are of those energies' mean size. The clean slab has no moment in rev-vdW-DF2, but r²SCAN+rVV10 has a magnetic state that is 2 meV an atom lower, which isn't used.", "method": "Plane-wave PAW DFT in our DFT code. rev-vdW-DF2 made the structures and vibrations, from starts that learned potentials proposed, and r²SCAN+rVV10, optB88-vdW and RPBE are single points on those structures. optB88-vdW is close kin to rev-vdW-DF2, so their agreement shows little. RPBE has no dispersion, so it binds large fragments too weakly, to the slab and to each other. A star marks what is adsorbed. Energies are electronic, with no zero-point energy unless they say so. PET-MAD ran with D3 dispersion. The slab is Rh120, with its lowest 60 atoms held, in a cell of 1.78 nm² by 27.5 Å, with a dipole correction. Its k-mesh is 2×2 shifted for structures and 2×2 shifted for energies, which are extrapolated from a Gaussian smearing of 0.2 eV. Each energy had a search for lower electronic states. rev-vdW-DF2's also tested for a magnet, and the other methods have spin only where it found one. In a bond or a structure the slab's atoms are marked (s) and the layer's (l), and z is from the slab's highest atom under the layer alone. Atoms count as bonded within 1.22 times the sum of their covalent radii plus 0.1 Å, and hollows of different stacking aren't told apart. Wavenumbers are with the slab held still, so by the reduced mass the stretch of a bond to one of its atoms is too low, by up to about half where that atom is much the lighter. The layer is held still too, so the stretch of a heavy atom's bond to one of its light atoms can be several times too low. The layer's copies are spectators, and whatever the equation names is added to them. Every structure has that same count, which stay whole on the slab but are arranged anew, and its energy is taken against the layer alone, as its own search arranged it, which needn't be the lowest way. What is added can squeeze the spectators into the rest of a small cell, which can cost more than on a wide face at this coverage. Only a metal atom that is added, bare or in a complex, may bond to spectators, and not if one of its ligands is their like. Any other bond to one counts as another species, and so as another step. Whether such a layer would form, or last at a process's temperature, isn't tested here. Each reactant and product is at its lowest found, in a cell of its own with the whole layer. But Rh(acac)(cod)* was sought by landing the free molecule, so a lower form may lie behind a barrier. A path may pass through such a form, and the values still count from the given one.", "the_layer_alone_in_rev-vdW-DF2": {"copies_by_their_bonds": {"C to 2 Rh": 9, "C to 3 Rh": 4}}, "search": "The learned potential PET-MAD began 18 scans and 40 guesses with the bonds half made, tried tops in 80 further arrangements of the spectators, and refined the lowest. A further search put DFT's top on the clean face among the spectators. DFT tried only the lowest few paths, and a lower one may exist. Moves between sites, of the spectators too, are taken to be faster than the step.", "known_errors": ["Against 15 barriers of small molecules on Ru, Rh, Ir and NiAl, derived from measurements (three are those of functionals that match molecular beams, one of them RPBE), the mean absolute error was 0.41 eV (46% of the mean size) in rev-vdW-DF2, 0.50 (55%) in r²SCAN+rVV10, 0.35 (39%) in optB88-vdW and 0.16 (18%) in RPBE. On average rev-vdW-DF2 put the 7 from the gas 0.56 eV (77%) too low, the 5 splittings on the surface 0.29 eV (31%) too low and the 3 recombinations 0.28 eV (22%) too high. In rev-vdW-DF2, 29 differences between them of over 0.2 eV (0.87 on average) were 58% off, and 86% had the right sign. So rev-vdW-DF2 missed our pass mark (0.2 eV and 25%, with differences under 50% off and 85% right in sign). RPBE met it. Trends between faces are barely tested. No measured case had a halogen, a precursor or a large ligand, or was on Mo or a silicide.", "In all 26 whole reactions that were checked against tabulated enthalpies (of metal halides, carbonyls and RuO₄), all four methods put the way from the gaseous precursor to the film too far uphill, by a mean 1.6 to 1.9 eV a molecule (47% to 57% of the mean size). Their spread doesn't show this error, and how it's shared among the steps is unknown.", "That check is of clean faces. Among spectators only two values were checked, water's binding among O on Ru and CO's barrier to burning among O on Rh (with 0.44 of a layer, against the measured 0.5), and the mean absolute error was 0.18 eV (20% of the mean size) in rev-vdW-DF2, 0.33 (37%) in r²SCAN+rVV10, 0.18 (21%) in optB88-vdW and 0.27 (30%) in RPBE. These are too few for a pass.", "A lower arrangement may exist. A fragment that is no step's reactant has seldom had such a start.", "Of 161 random states and tops on covered faces, a search twice as long from another seed found one lower by over 0.1 eV for 29 (18%), by 1.12 eV at most, and only a higher one for 25. It found one for 1 of the 2 that had none.", "In 14 random cases with no spin in the narrower cells, VASP's r²SCAN+rVV10 gave the saddles' heights over their two ends within 0.008 eV of this program's on average (1.0% of their mean size), and 0.04 eV at worst."], "outcome": "The top is a saddle that was converged on DFT's forces, with a negative curvature along its mode. DFT relaxations from its two sides gave the structures before and after it. Those could stop at 0.05 eV/Å, so either may be a shelf and no true minimum.", "top_above_the_reactants_eV": {"covered": {"rev-vdW-DF2": 1.44, "r²SCAN+rVV10": 1.28, "optB88-vdW": 1.69, "RPBE": 2.26, "range": "0.98 eV, 59% of their mean size (0.41 eV without RPBE)"}, "clean": {"rev-vdW-DF2": 0.4, "r²SCAN+rVV10": 0.38, "optB88-vdW": 0.51, "RPBE": 0.5}}, "top_above_the_free_molecule_eV": {"covered": {"rev-vdW-DF2": -0.6, "r²SCAN+rVV10": -1.39, "optB88-vdW": -0.53, "RPBE": 4.35, "range": "5.74 eV, 334% of their mean size (0.86 eV without RPBE)", "signs": "differ, but only by RPBE's"}, "clean": {"rev-vdW-DF2": -3.11, "r²SCAN+rVV10": -3.87, "optB88-vdW": -2.95, "RPBE": 0.34}}, "rise_of_the_top_from_the_clean_face_eV": {"rev-vdW-DF2": 2.51, "r²SCAN+rVV10": 2.48, "optB88-vdW": 2.42, "RPBE": 4.0, "range": "1.58 eV, 55% of their mean size (0.09 eV without RPBE)", "signs": "agree"}, "rates": {"about": "By transition-state theory, at kT/h over the highest in free energy of the top and the two sides, with no tunnelling, diffusion or count of equivalent paths. Where two fragments meet, a constant is per site, and is to be multiplied by both coverages. The adsorbate's atoms vibrate harmonically on a rigid slab, with imaginary modes and those under 50 cm⁻¹ raised to that, which understates the entropy of what is loosely bound. They leave out the layer's own vibrations and the entropy of its arrangements. The products apart have no energy here, so no rise to them is counted.", "°C": [200, 300, 400], "forward": {"rev-vdW-DF2_zero_point_change_to_the_top_eV": -0.24, "rev-vdW-DF2_prefactor_over_the_top_at_300_°C_per_s": "6.8e+11", "log10_rate_constant_per_s": {"rev-vdW-DF2": [-0.9, 1.3, 2.9], "r²SCAN+rVV10": [0.8, 2.8, 4.2], "optB88-vdW": [-3.6, -0.9, 1.1], "RPBE": [-9.7, -5.9, -3.2], "range": [10.5, 8.7, 7.4], "range_without_RPBE": [4.4, 3.7, 3.1]}}, "from_the_gas": {"about": "Of an ideal gas that is trapped at every collision, and then either leaves or takes this step, on 15 sites a nm². It assumes a free way to where the path begins, which may be a ready hole in the layer, so the real chance may be orders of magnitude lower.", "collisions_per_site_and_s_at_10_Pa": [4600.0, 4200.0, 3800.0], "log10_chance_per_collision_if_the_way_in_is_free": {"rev-vdW-DF2": [-0.1, -1.0, -1.9], "r²SCAN+rVV10": [0.0, 0.0, 0.0], "optB88-vdW": [-0.5, -1.6, -2.4], "RPBE": [-52.2, -44.4, -38.9], "range": [52.2, 44.4, 38.9], "range_without_RPBE": [0.5, 1.6, 2.4]}}}, "in_rev-vdW-DF2": {"apart": {"Rh(acac)(cod)*": "Rh to 3 Rh; O to 1 Rh (×2); C to 1 Rh (×2)"}, "along_the_path": {"before": {"eV_against_the_top_on_the_structures_mesh": -0.68, "parting_C23–H25_Å": 1.11, "bonded": "C to 1 Rh (×2); O to 1 Rh"}, "top": {"eV_against_the_top_on_the_structures_mesh": 0.0, "parting_C23–H25_Å": 1.61, "bonded": "C to 1 Rh (×4); O to 1 Rh; H to 2 Rh"}, "after": {"eV_against_the_top_on_the_structures_mesh": -0.3, "parting_C23–H25_Å": 2.45, "bonded": "C to 1 Rh (×4); O to 1 Rh; H to 2 Rh"}}, "at_the_top": {"bonds_to_the_slab_Å": {"C6–Rh(s)": [2.19], "O7–Rh(s)": [2.13], "C8–Rh(s)": [2.16], "C23–Rh(s)": [2.39], "H25–Rh(s)": [1.7, 1.97], "C26–Rh(s)": [2.31]}, "own_bonds_Å": {"C2–C6": 1.51, "Rh1–O7": 2.07, "C6–O7": 1.38, "C6–C8": 1.49, "C8–C10": 1.46, "C10–C11": 1.5, "Rh1–O15": 2.04, "C10–O15": 1.27, "Rh1–C16": 2.15, "Rh1–C18": 2.14, "C16–C18": 1.41, "C18–C20": 1.51, "C20–C23": 1.54, "Rh1–C26": 2.16, "C23–C26": 1.49, "C26–H27": 1.16, "Rh1–C28": 2.1, "C26–C28": 1.43, "C28–C30": 1.5, "C16–C33": 1.52, "C30–C33": 1.54}, "bader_charge_e": 0.24, "bader_charges_e": {"Rh1": 0.7, "C2": 0.02, "C6": 0.46, "O7": -1.0, "C8": -0.12, "C10": 0.79, "C11": 0.02, "O15": -1.08, "C16": -0.07, "C18": -0.07, "C20": 0.04, "C23": -0.08, "C26": -0.23, "C28": -0.04, "C30": 0.05, "C33": 0.05}, "work_function_eV": {"the_layer_alone": 6.81, "with_it": 5.47}, "wavenumbers_cm-1": "873i 59 77 89 90 109 116 137 158 170 173 177 187 205 239 243 255 258 268 298 329 356 377 390 410 425 446 462 499 506 517 548 562 605 648 656 676 690 734 788 806 819 840 851 855 873 911 913 944 956 962 975 980 983 984 1012 1016 1073 1078 1081 1098 1153 1168 1175 1188 1189 1212 1255 1282 1291 1312 1319 1336 1346 1349 1352 1379 1390 1400 1403 1412 1423 1427 1454 1467 1468 1567 2194 2841 2894 2926 2941 2947 2958 2973 3000 3000 3004 3020 3034 3038 3045 3057 3070 3071", "to_the_nearest_spectators_Å": ["H9–O(l) 2.47", "H5–C(l) 2.48", "H22–O(l) 2.50"], "structure_Å": "Rh1 0.00 0.00 2.18; C2 0.48 -3.86 1.97; H3 0.08 -3.51 2.94; H4 1.20 -4.66 2.18; H5 -0.35 -4.28 1.39; C6 1.13 -2.70 1.26; O7 0.26 -1.66 0.98; C8 2.47 -2.30 1.77; H9 3.06 -3.17 2.09; C10 2.71 -1.18 2.67; C11 3.96 -1.19 3.49; H12 3.69 -1.57 4.49; H13 4.33 -0.16 3.61; H14 4.74 -1.83 3.07; O15 1.90 -0.23 2.90; C16 -0.44 1.07 3.99; H17 0.41 0.84 4.64; C18 -0.21 1.99 2.95; H19 0.78 2.45 2.90; C20 -1.29 2.72 2.19; H21 -0.80 3.18 1.31; H22 -1.69 3.57 2.78; C23 -2.43 1.79 1.76; H24 -3.27 1.84 2.46; H25 -2.38 2.39 0.28; C26 -2.02 0.38 1.52; H27 -1.61 0.13 0.46; C28 -1.96 -0.66 2.50; H29 -1.95 -1.69 2.12; C30 -2.41 -0.50 3.93; H31 -2.07 -1.39 4.48; H32 -3.51 -0.51 3.98; C33 -1.82 0.77 4.55; H34 -1.75 0.65 5.64; H35 -2.49 1.63 4.39; Rh(s) 1.54 -3.37 -0.78; Rh(s) 0.95 -0.80 -0.84; Rh(s) 3.40 -1.65 -0.07; Rh(s) -4.07 2.32 0.11; Rh(s) -1.95 2.73 -1.62; Rh(s) -3.55 -0.31 -0.06; O(l) 3.74 -5.50 2.56; C(l) -2.83 -4.24 1.45; O(l) -1.68 5.67 1.41"}}, "notes": ["The two faces' tops are bound in unlike ways, so their difference includes a change of path.", "In RPBE the reactant lies above the free molecule at this structure, so barriers and rates from that state mean little there."], "doubts": ["The barrier to getting through the layer from the gas has no estimate here, and may be what limits this step."], "run_times": ["a search for a fragment's layers with the learned potential PET-MAD (192 atoms): 8,826 s on 16 vCPUs (AMD EPYC).", "anneals by molecular dynamics, and relaxations with a learned potential, and not DFT (146 atoms): 90 s on one shared H100.", "relaxations with a learned potential, and not DFT (146 atoms): 2 s on one shared H100.", "rev-vdW-DF2 relaxation of a slab in our DFT code, 4 runs (146 atoms): 480 to 1,630 s each on 16 vCPUs (AMD EPYC, Intel Xeon).", "rev-vdW-DF2 single point on a slab in our DFT code, with a search for lower electronic states, 4 runs (146 to 181 atoms): 110 to 631 s each on 16 vCPUs (AMD EPYC).", "a search for a fragment's poses with the learned potential PET-MAD (155 atoms): 2,779 s on 16 vCPUs (AMD EPYC).", "a search for a step's saddles with the learned potential PET-MAD, 3 runs (155 to 181 atoms): 1,111 to 2,176 s each on 16 vCPUs (AMD EPYC, Intel Xeon).", "a search for a fragment's poses among spectators with the learned potential PET-MAD (181 atoms): 2,994 s on 16 vCPUs (Intel Xeon).", "rev-vdW-DF2 search for a saddle and its ends in our DFT code, with the learned potential PET-MAD choosing the steps, 2 runs (181 atoms): 1,548 to 3,338 s each on 16 vCPUs (AMD EPYC, Intel Xeon).", "r²SCAN+rVV10 single point on a slab in our DFT code, with a search for lower electronic states, 2 runs (146 to 181 atoms): 307 to 388 s each on 16 vCPUs (AMD EPYC).", "optB88-vdW single point on a slab in our DFT code, with a search for lower electronic states, 2 runs (146 to 181 atoms): 112 to 131 s each on 16 vCPUs (AMD EPYC).", "RPBE single point on a slab in our DFT code, with a search for lower electronic states, 2 runs (146 to 181 atoms): 243 to 377 s each on 16 vCPUs (Intel Xeon).", "rev-vdW-DF2 force constants of an adsorbate by finite differences in our DFT code, 6 runs (181 atoms): 1,640 to 5,505 s each on 16 vCPUs (AMD EPYC, Intel Xeon)."]}